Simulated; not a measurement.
{"material": "amorphous SiO₂/largely crystalline HfO₂ with an oxide layer of 75% In and 25% Ta", "family": "dipole layers between amorphous silica and largely crystalline hafnia", "design": {"dopant": "Ta", "codopant": "In", "share": 75}, "added_cations_1e14_per_cm2": {"In": 5.44, "Ta": 1.81}, "method": "Learned potentials made this structure. NEP89 quenched the two films, and PET-MAD relaxed them, and then, with every mass set to 25 u, melted the middle of the stack at 5000 K, held it at 3200 K for 4.5 ps, cooled it to 1400 K in 9 ps and then to 100 K, and relaxed it. r²SCAN at 500 eV (PAW, Γ point, dipole correction) then relaxed it for up to 12 steps, towards 0.12 eV/Å. Atoms tagged 0 stayed where the potentials put them, and those tagged 2 moved as one body. The undoped stacks' and crystalline oxides' values were calculated beforehand in the DFT code, with the same PAW files. A threshold shift is the vacuum step of a blank, which is the same stack with a layer of HfO₂, less this stack's.", "check_against_measurements": "This method missed its check: for six elements, differences between mean shifts were 0.32 V off, where 0.25 was allowed and predicting no change gives 0.44. That supports a large change's direction, and not its size. The other quantities are unchecked. No measured shift was compared for In.", "limits": "There is no silicon channel, gate metal or fixed charge, and the layer was put at the interface by hand. The potentials have no explicit long-range electrostatics. PET-MAD's energies favour large dipoles more than r²SCAN's do, so it probably exaggerates differences between layers. The slab's free faces can set its gap. The melt's height is fixed by an assumed volume for each oxide, which the added thickness mostly repeats.", "note": "This is one small glass. Its step scatters from glass to glass by 0.6 to 1.2 V, depending on the layer, so only the mean of many is a prediction. A state's shares are as the DFT code divides it among the atoms, and another division would give other shares.", "zero_of_the_shifts": "The blank only adds HfO₂ to HfO₂, which should shift nothing, yet its vacuum step lies 0.26 ± 0.05 V from that of the stack with no layer, for an unknown cause. So the zero of these shifts is unsure by about that much, and those from the blank were mostly more negative than the measured ones. This layer's mean shift is negative from the blank and positive from the stack with no layer, so the calculation doesn't show which way it moves a threshold.", "threshold_shift_of_all_cells_V": {"mean": -0.159, "standard_error": 0.066, "cells": 127, "mean_from_the_stack_with_no_layer": 0.106}, "r2SCAN": {"vacuum_step_hafnia_less_silica_eV": -1.536, "slab_gap_eV": 3.003, "highest_filled_state_shares": {"Si": 0.04, "O": 0.96, "Hf": 0.0, "Ta": 0.0, "In": 0.0}, "lowest_empty_state_shares": {"Si": 0.02, "O": 0.52, "Hf": 0.03, "Ta": 0.02, "In": 0.41}, "threshold_shift_V": -0.08, "largest_force_left_eV_per_angstrom": 0.101, "dopants": {"In": {"effective_coordination_number": 4.3, "oxygen_bond_angstrom": 2.099, "share_of_its_oxygens_on_Si": 0.43, "share_of_its_oxygens_on_Hf": 0.48}, "Ta": {"effective_coordination_number": 5.15, "oxygen_bond_angstrom": 1.943, "share_of_its_oxygens_on_Si": 0.09, "share_of_its_oxygens_on_Hf": 0.91}}, "Si_O_Si_bridges": 43, "oxygens_on_one_Si": 11, "O_O_bonds": 0}, "structure_from_the_learned_potentials": {"cell_angstrom": [10.5, 10.5, 29.0], "elements": "Si O Si O O O O O O Si O O O O Si Si O Si O Si O O O O Si O Si Si O O Si O O Si Si Si O O O Si O Si O O O Si Si Si Si O O O O O O O O O O O Si Si O O Si O O Si O O O O Hf O O O O O O O O O O O Hf Hf Hf O Hf O O O O O Hf Hf O O Hf O Hf O O O Hf O O O O Hf Hf O O Hf O O O O Hf Hf O O Hf Hf O O Hf O O Hf O O O Hf Hf O O O Hf O Hf O Hf O Ta O O O O In In O O In O Ta In O In O O O O O O In", "tags": "1110101011001010111000011000011000001001101011011110011011100010000111001111212221121112122211122121222212112221222121112112111221111221122122221111111111111111111111", "positions_angstrom": [[4.824, 8.842, 11.566], [1.203, 10.076, 11.556], [2.104, 9.029, 12.388], [9.895, 1.526, 6.089], [3.626, 9.041, 16.62], [2.95, 8.216, 5.367], [3.708, 9.288, 12.652], [3.954, 6.67, 8.792], [10.249, 1.115, 10.165], [10.411, 0.53, 11.672], [7.539, 0.433, 5.321], [5.524, 9.154, 5.292], [1.973, 7.67, 11.526], [8.316, 4.594, 7.733], [7.733, 9.581, 11.31], [4.426, 3.384, 8.615], [9.11, 4.104, 12.519], [7.238, 4.537, 8.914], [1.975, 2.269, 10.371], [0.412, 2.685, 6.632], [1.203, 8.597, 7.278], [1.874, 0.763, 8.257], [1.94, 2.366, 6.216], [7.221, 6.005, 9.516], [6.692, 6.933, 10.732], [10.326, 4.081, 6.067], [7.068, 9.426, 5.762], [8.041, 10.284, 8.362], [0.317, 2.795, 8.261], [6.122, 8.037, 9.515], [8.99, 2.043, 16.83], [9.375, 7.399, 7.313], [2.1, 6.208, 6.861], [9.219, 7.242, 5.695], [4.06, 9.236, 6.022], [2.875, 1.327, 7.067], [0.278, 1.636, 12.807], [3.12, 4.274, 8.287], [8.546, 5.795, 5.37], [7.658, 3.989, 11.774], [6.184, 9.847, 11.919], [1.636, 7.568, 6.089], [7.929, 7.961, 11.33], [5.764, 4.244, 8.262], [7.67, 3.594, 10.178], [3.184, 2.87, 11.284], [8.265, 1.59, 6.198], [4.617, 8.151, 8.951], [0.847, 6.961, 10.576], [4.421, 3.136, 10.229], [7.648, 10.279, 9.885], [0.289, 7.352, 5.162], [3.415, 0.221, 6.023], [10.45, 6.145, 11.646], [4.016, 9.089, 10.167], [9.588, 9.929, 8.026], [6.722, 2.994, 12.562], [3.7, 1.799, 12.379], [8.982, 10.282, 12.085], [7.849, 1.303, 7.776], [10.303, 8.498, 8.076], [2.657, 5.803, 8.336], [1.528, 5.971, 9.487], [7.112, 9.356, 7.394], [8.732, 4.411, 6.189], [4.313, 8.902, 7.573], [8.168, 8.371, 5.161], [0.98, 1.705, 9.257], [4.147, 8.499, 19.967], [0.022, 8.049, 9.643], [4.19, 2.051, 7.712], [7.878, 3.098, 5.696], [4.076, 9.935, 18.519], [8.815, 6.406, 17.849], [10.16, 1.516, 17.942], [5.977, 6.062, 18.16], [0.705, 4.309, 23.838], [5.791, 8.717, 18.111], [4.207, 4.31, 23.838], [0.706, 9.558, 23.839], [9.458, 1.9, 21.829], [4.184, 3.261, 19.956], [8.003, 8.794, 16.648], [7.706, 9.557, 23.838], [6.994, 9.172, 14.953], [4.284, 4.652, 18.415], [5.887, 7.398, 19.706], [4.208, 9.558, 23.838], [2.542, 7.195, 19.688], [5.957, 9.875, 22.019], [5.955, 1.902, 21.829], [9.458, 9.875, 22.018], [5.691, 0.658, 18.308], [0.663, 0.718, 20.106], [1.994, 8.455, 15.673], [2.456, 8.408, 23.409], [4.203, 7.118, 23.776], [3.13, 6.42, 17.969], [9.458, 3.158, 23.411], [8.812, 3.519, 17.5], [4.207, 5.743, 22.308], [7.709, 4.308, 23.839], [7.709, 7.116, 23.779], [4.208, 1.868, 23.786], [9.306, 7.389, 19.691], [2.456, 4.627, 22.02], [4.149, 0.749, 20.227], [1.5, 9.131, 13.885], [9.458, 4.622, 22.016], [5.957, 3.158, 23.412], [9.458, 8.407, 23.41], [7.76, 5.997, 20.159], [0.707, 7.116, 23.783], [4.208, 0.496, 22.313], [2.451, 7.154, 21.825], [6.175, 0.366, 14.535], [0.708, 1.867, 23.784], [2.489, 4.152, 11.986], [7.562, 4.708, 18.51], [7.428, 9.969, 18.39], [2.459, 1.905, 21.83], [7.801, 3.346, 19.993], [9.558, 2.33, 19.81], [2.457, 3.16, 23.413], [2.598, 6.621, 15.265], [0.676, 3.356, 19.991], [2.414, 2.339, 19.651], [5.958, 4.625, 22.02], [5.958, 7.151, 21.827], [5.922, 2.07, 19.724], [4.23, 5.933, 20.192], [5.992, 3.483, 18.223], [7.733, 0.769, 20.054], [7.708, 0.493, 22.311], [0.706, 5.745, 22.309], [9.72, 9.22, 18.709], [7.592, 8.515, 19.91], [7.707, 1.866, 23.781], [0.708, 0.495, 22.312], [0.637, 6.527, 20.033], [7.709, 5.742, 22.309], [9.46, 7.15, 21.827], [5.957, 8.408, 23.409], [2.458, 9.879, 22.021], [9.148, 7.217, 16.113], [9.44, 2.034, 15.324], [2.581, 3.637, 17.936], [7.869, 0.959, 17.117], [5.39, 7.33, 11.731], [5.556, 1.458, 13.02], [8.872, 6.428, 12.958], [0.964, 10.336, 16.305], [9.322, 5.795, 14.948], [2.478, 4.576, 15.909], [5.806, 7.718, 14.997], [0.759, 10.343, 18.298], [4.583, 6.942, 16.375], [4.471, 4.816, 16.307], [0.77, 1.361, 14.858], [8.586, 8.122, 14.245], [7.195, 5.618, 11.922], [2.498, 0.867, 18.224], [0.338, 7.712, 16.503], [1.924, 8.899, 18.73], [1.434, 3.352, 14.662], [0.618, 3.843, 12.701]]}, "structure_after_r2SCAN": {"cell_angstrom": [10.5, 10.5, 29.0], "elements": "Si O Si O O O O O O Si O O O O Si Si O Si O Si O O O O Si O Si Si O O Si O O Si Si Si O O O Si O Si O O O Si Si Si Si O O O O O O O O O O O Si Si O O Si O O Si O O O O Hf O O O O O O O O O O O Hf Hf Hf O Hf O O O O O Hf Hf O O Hf O Hf O O O Hf O O O O Hf Hf O O Hf O O O O Hf Hf O O Hf Hf O O Hf O O Hf O O O Hf Hf O O O Hf O Hf O Hf O Ta O O O O In In O O In O Ta In O In O O O O O O In", "tags": "1110101011001010111000011000011000001001101011011110011011100010000111001111212221121112122211122121222212112221222121112112111221111221122122221111111111111111111111", "positions_angstrom": [[4.78, 8.823, 11.575], [1.23, 10.14, 11.459], [2.044, 9.06, 12.338], [9.895, 1.526, 6.089], [3.073, 9.078, 16.55], [2.95, 8.216, 5.367], [3.646, 9.284, 12.634], [3.954, 6.67, 8.792], [10.2, 1.088, 10.107], [10.374, 0.503, 11.61], [7.539, 0.433, 5.321], [5.524, 9.154, 5.292], [1.922, 7.688, 11.5], [8.316, 4.594, 7.733], [7.714, 9.516, 11.298], [4.426, 3.384, 8.615], [9.026, 4.103, 12.455], [7.234, 4.524, 8.904], [1.89, 2.317, 10.371], [0.412, 2.685, 6.632], [1.203, 8.597, 7.278], [1.874, 0.763, 8.257], [1.94, 2.366, 6.216], [7.242, 5.985, 9.518], [6.642, 6.893, 10.717], [10.326, 4.081, 6.067], [7.068, 9.426, 5.762], [8.041, 10.284, 8.362], [0.317, 2.795, 8.261], [6.11, 7.993, 9.495], [8.405, 2.048, 16.725], [9.375, 7.399, 7.313], [2.1, 6.208, 6.861], [9.219, 7.242, 5.695], [4.06, 9.236, 6.022], [2.875, 1.327, 7.067], [0.119, 1.646, 12.734], [3.12, 4.274, 8.287], [8.546, 5.795, 5.37], [7.563, 3.953, 11.745], [6.18, 9.77, 11.971], [1.636, 7.568, 6.089], [7.896, 7.896, 11.312], [5.764, 4.244, 8.262], [7.605, 3.547, 10.157], [3.131, 2.893, 11.258], [8.265, 1.59, 6.198], [4.61, 8.148, 8.945], [0.816, 6.949, 10.56], [4.389, 3.125, 10.223], [7.609, 10.236, 9.882], [0.289, 7.352, 5.162], [3.415, 0.221, 6.023], [10.419, 6.125, 11.637], [4.029, 9.105, 10.155], [9.588, 9.929, 8.026], [6.644, 2.958, 12.556], [3.589, 1.792, 12.338], [8.996, 10.181, 12.041], [7.849, 1.303, 7.776], [10.303, 8.498, 8.076], [2.657, 5.803, 8.336], [1.516, 5.969, 9.477], [7.112, 9.356, 7.394], [8.732, 4.411, 6.189], [4.313, 8.902, 7.573], [8.168, 8.371, 5.161], [0.953, 1.69, 9.244], [3.528, 8.547, 19.878], [-0.005, 8.043, 9.638], [4.19, 2.051, 7.712], [7.878, 3.098, 5.696], [3.472, 9.988, 18.438], [8.271, 6.355, 17.806], [9.575, 1.563, 17.842], [5.358, 6.11, 18.074], [0.055, 4.363, 23.747], [5.186, 8.762, 18.034], [3.557, 4.363, 23.747], [0.056, 9.612, 23.748], [8.808, 1.954, 21.738], [3.526, 3.301, 19.872], [7.412, 8.693, 16.553], [7.057, 9.611, 23.747], [6.531, 9.056, 14.791], [3.646, 4.701, 18.348], [5.266, 7.45, 19.625], [3.558, 9.612, 23.747], [1.909, 7.258, 19.597], [5.308, 9.929, 21.928], [5.305, 1.956, 21.738], [8.808, 9.929, 21.927], [5.097, 0.713, 18.208], [0.032, 0.757, 20.008], [1.452, 8.537, 15.611], [1.806, 8.461, 23.318], [3.554, 7.172, 23.685], [2.485, 6.468, 17.881], [8.808, 3.212, 23.32], [8.125, 3.47, 17.472], [3.557, 5.797, 22.217], [7.059, 4.362, 23.748], [7.059, 7.17, 23.688], [3.558, 1.922, 23.694], [8.678, 7.421, 19.613], [1.807, 4.681, 21.929], [3.528, 0.796, 20.132], [1.305, 9.173, 13.768], [8.808, 4.676, 21.925], [5.307, 3.212, 23.321], [8.808, 8.461, 23.319], [7.104, 6.054, 20.078], [0.057, 7.17, 23.692], [3.558, 0.55, 22.222], [1.801, 7.207, 21.734], [5.812, 0.325, 14.559], [0.058, 1.921, 23.693], [2.459, 4.191, 11.95], [6.922, 4.739, 18.451], [6.822, 9.992, 18.281], [1.809, 1.959, 21.739], [7.148, 3.41, 19.953], [8.884, 2.366, 19.705], [1.807, 3.214, 23.322], [2.001, 6.688, 15.202], [0.001, 3.389, 19.902], [1.746, 2.393, 19.563], [5.308, 4.679, 21.929], [5.308, 7.205, 21.736], [5.272, 2.111, 19.638], [3.593, 5.986, 20.1], [5.348, 3.527, 18.161], [7.116, 0.821, 19.934], [7.058, 0.547, 22.22], [0.057, 5.799, 22.218], [9.116, 9.247, 18.636], [6.976, 8.561, 19.822], [7.057, 1.92, 23.69], [0.059, 0.549, 22.221], [0.008, 6.58, 19.958], [7.059, 5.796, 22.218], [8.81, 7.204, 21.736], [5.307, 8.462, 23.317], [1.808, 9.933, 21.93], [8.672, 7.182, 16.085], [8.911, 2.146, 15.236], [1.914, 3.716, 17.875], [7.343, 0.892, 16.955], [5.332, 7.307, 11.707], [5.418, 1.488, 13.041], [8.786, 6.361, 12.922], [0.369, 10.388, 16.196], [9.044, 5.769, 14.952], [1.844, 4.706, 15.901], [5.244, 7.696, 14.885], [0.141, 10.385, 18.201], [4.015, 6.975, 16.285], [3.857, 4.866, 16.261], [0.262, 1.495, 14.827], [8.178, 8.011, 14.195], [7.074, 5.569, 11.901], [1.877, 0.921, 18.134], [-0.196, 7.8, 16.516], [1.331, 8.963, 18.648], [1.047, 3.406, 14.576], [0.553, 3.863, 12.532]]}, "run_times": ["melt and quench of 2 cells with the learned potential PET-MAD, 64 runs (166 atoms): 2,047 to 6,101 s each on 4 vCPUs (AMD EPYC, Intel Xeon).", "r²SCAN relaxation, 128 runs (166 atoms): 127 to 1,337 s each on 16 vCPUs (AMD EPYC, Intel Xeon).", "HSE06 single point, 4 runs (166 atoms): 655 to 1,292 s each on 16 vCPUs (AMD EPYC, Intel Xeon)."]}